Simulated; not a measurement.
{"formula": "Pr4O4Se3", "space_group": "Amm2", "property": "Pockels effect", "method": {"name": "r²SCAN perturbation theory for χ⁽²⁾, the Raman tensors, the Born charges and the vibrations at Γ, in a clamped cell at 0 K and at low optical frequency", "program": "Our DFT code, with our own scripts for combining those by Veithen, Gonze and Ghosez's formula", "known_error": "In our tests on ten bulk crystals with gaps over 1.5 eV in r²SCAN, a main entry was typically 16% from the measured one and 0.6 to 1.3 times it, but three or four times off against films of AlN and GaN, and other entries were rougher."}, "notes": ["r is in Voigt's notation, with x, y and z along a, b and c. Symmetry gives the entries that aren't listed, and all change sign in the inverted crystal.", "Each largest value is over all polarisations of the light and directions of the field. The field's sense, which isn't given, is the one that makes r positive, and its parts' signs follow that.", "A field E changes the refractive index n by −n³rE/2.", "The tests that give the known error had no compound of Pr.", "The remaining notes are on the crystal's structure and ground state.", "Pr is calculated as trivalent, with its 4f electrons held in the core, so their moment and levels are left out. Its PAW file is pslibrary's, regenerated with an added f projector that was set by agreement with VASP.", "Pr's filled 4f level can really lie above the anions' bands, and narrow the gap greatly.", "The gap in r²SCAN is typically 20 to 30% too narrow, by our tests."], "caution": "Some of these results are doubtful; see the notes after them.", "structure": {"cell": {"a": 8.551, "b": 4.058, "c": 13.087}, "sites": [["Pr", "2a", 0, 0, 0], ["Pr", "2b", 0.5, 0, 0.0171], ["Pr", "4c", 0.2366, 0, 0.6838], ["O", "2a", 0, 0, 0.5878], ["O", "2b", 0.5, 0, 0.6154], ["O", "4c", 0.2438, 0, 0.0878], ["Se", "2a", 0, 0, 0.3116], ["Se", "4c", 0.3549, 0, 0.3556]], "relaxed_in": "r²SCAN", "starting_structure": "a measured one from the Crystallography Open Database"}, "values": {"largest_r_pm_per_V": 8.45, "largest_n3r_pm_per_V": 262, "largest_n3r_over_the_permittivity_along_the_field_pm_per_V": 22.6, "of_the_largest_r": {"light_polarised": "at θ = 53° from z and φ = 0° from x", "field": "at θ = 54° from z and φ = 0° from x", "electrons_part_pm_per_V": 2.9, "ions_part_pm_per_V": 5.54, "clamped_permittivity_along_the_field": 25.7, "vibrations_that_give_most": [{"frequency_cm-1": 115, "part_pm_per_V": 1.92, "kinetic_energy": "83% on Se and 17% on Pr"}, {"frequency_cm-1": 126, "part_pm_per_V": 1.64, "kinetic_energy": "69% on Se and 31% on Pr"}, {"frequency_cm-1": 47, "part_pm_per_V": 1.13, "kinetic_energy": "70% on Se and 26% on Pr"}]}, "of_the_largest_n3r": {"light_polarised": "along a", "field": "along c", "refractive_index": 3.334, "r_pm_per_V": 7.06, "electrons_part_pm_per_V": 1.32, "ions_part_pm_per_V": 5.74, "vibrations_that_give_most": [{"frequency_cm-1": 126, "part_pm_per_V": 4.11, "kinetic_energy": "69% on Se and 31% on Pr"}, {"frequency_cm-1": 136, "part_pm_per_V": 2.28, "kinetic_energy": "69% on Se and 30% on Pr"}]}, "r_pm_per_V": {"r51": 7.14, "r13": 7.06, "r33": 1.14, "r23": -0.09, "r42": 0.08}, "electrons_parts_pm_per_V": {"r51": 2.99, "r13": 1.32, "r33": 0.39, "r23": 0.0, "r42": 0.0}, "ions_parts_pm_per_V": {"r51": 4.15, "r13": 5.74, "r33": 0.75, "r23": -0.09, "r42": 0.08}, "refractive_indices_for_light_polarised": {"along a": 3.334, "along b": 2.337, "along c": 2.218}}, "ground_state": {"method": "r²SCAN", "program": "our DFT code", "energy_above_hull_meV_per_atom": 0, "magnetic_order_without_4f_moments": "none"}, "notes_on_the_results": {"notes": ["The electrons' response keeps r²SCAN's own gap, which is about 1.8 eV on its k-mesh, though a mesh can miss the band edges. The cell is clamped, as above its acoustic resonances, so the part that a piezoelectric strain adds is left out.", "The ratio of n³r to the clamped permittivity along the field is largest for about the same light and field as n³r. That permittivity is 11.6.", "The k-points, the basis and the real-space grids leave an error of up to about 5% of the largest entry of χ⁽²⁾ or of the Raman tensors. That is the program's own bound, whose part from the k-points was 2 to 25 times the true error in our tests."]}, "run_times": {"this_property": ["Our DFT code, r²SCAN DFPT Raman tensors and χ⁽²⁾ with their ground state, 2 runs (11 atoms): 89 min (108 k-points, 2,048-point non-uniform k-mesh for the field's response in a reduced basis) and 2.0 h (96 k-points, 720-point non-uniform k-mesh for the field's response in a reduced basis) on 16 vCPUs (Intel Xeon).", "Our DFT code, r²SCAN DFPT Γ-point phonons, permittivity and Born charges with their ground state (11 atoms, 80 k-points, 2,080-point k-mesh for the field's response in a reduced basis, 7,056-point k-mesh for the sum of the electric susceptibility): 14 min on 16 vCPUs (AMD EPYC).", "Together these used 60 vCPU-hours."]}}